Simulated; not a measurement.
{"material": "amorphous SiO₂/largely crystalline HfO₂ with an oxide layer of 50% La and 50% Na, at 10.9×10¹⁴ cations/cm²", "family": "thinner and thicker dipole layers between amorphous silica and largely crystalline hafnia", "design": {"dopant": "Na", "codopant": "La", "share": 50, "cations": 12}, "added_cations_1e14_per_cm2": {"La": 5.44, "Na": 5.44}, "method": "Learned potentials made this structure. NEP89 quenched the two films, and PET-MAD relaxed them, and then, with every mass set to 25 u, melted the middle of the stack at 5000 K, held it at 3200 K for 4.5 ps, cooled it to 1400 K in 9 ps and then to 100 K, and relaxed it. r²SCAN at 500 eV (PAW, Γ point, dipole correction) then relaxed it for up to 12 steps, towards 0.12 eV/Å. Atoms tagged 0 stayed where the potentials put them, and those tagged 2 moved as one body. The undoped stacks' and crystalline oxides' values were calculated beforehand in the DFT code, with the same PAW files. A threshold shift is the vacuum step of a blank, which is the same stack with a layer of HfO₂, less this stack's. The blank's layer has as many cations as this one. What HSE06 adds to the blank is taken from a blank with eight. No cell was tested for whether bonds still join the silica to the hafnia.", "check_against_measurements": "At this dose the method failed its check. With La, Al and Y, mean shifts from the blank were 0.37 V off, where predicting no shift gives 0.29, though the three came out in the measured order. From the stack with no layer, which wasn't the check's zero, they were 0.20 V off. The measured values were interpolated or scaled from other doses, and the other elements and quantities are unchecked at this one. Measured with La alone, in other stacks: −55 mV for each 10¹⁴/cm² (Suarez-Segovia et al., IEEE Electron Device Letters), and −0.35 V from a cap of unknown dose (Sato et al., VLSI Symposium 2008). No measured shift was compared for Na.", "limits": "There is no silicon channel, gate metal or fixed charge, and the layer was put at the interface by hand. The potentials have no explicit long-range electrostatics. PET-MAD's energies favour large dipoles more than r²SCAN's do, so it probably exaggerates differences between layers. The slab's free faces can set its gap. The melt's height is fixed by an assumed volume for each oxide, which the added thickness mostly repeats.", "note": "This is one small glass. Its step scatters from glass to glass by 0.6 to 1.2 V, depending on the layer, so only the mean of many is a prediction. A state's shares are as the DFT code divides it among the atoms, and another division would give other shares.", "zero_of_the_shifts": "The blank only adds HfO₂ to HfO₂, which should shift nothing, yet its vacuum step lies 0.41 ± 0.05 V from that of the stack with no layer, for an unknown cause. So the zero of these shifts is unsure by about that much, and those from the blank were mostly more negative than the measured ones.", "threshold_shift_of_all_cells_V": {"mean": -1.613, "standard_error": 0.081, "cells": 126, "mean_from_the_stack_with_no_layer": -1.198}, "r2SCAN": {"vacuum_step_hafnia_less_silica_eV": 0.681, "slab_gap_eV": 3.12, "highest_filled_state_shares": {"O": 0.94, "Si": 0.0, "Hf": 0.03, "Na": 0.01, "La": 0.02}, "lowest_empty_state_shares": {"O": 0.63, "Si": 0.32, "Hf": 0.0, "Na": 0.04, "La": 0.0}, "threshold_shift_V": -2.527, "largest_force_left_eV_per_angstrom": 0.106, "dopants": {"La": {"effective_coordination_number": 5.59, "oxygen_bond_angstrom": 2.44, "share_of_its_oxygens_on_Si": 0.39, "share_of_its_oxygens_on_Hf": 0.75}, "Na": {"effective_coordination_number": 4.09, "oxygen_bond_angstrom": 2.365, "share_of_its_oxygens_on_Si": 0.76, "share_of_its_oxygens_on_Hf": 0.38}}, "Si_O_Si_bridges": 39, "oxygens_on_one_Si": 17, "O_O_bonds": 0}, "structure_from_the_learned_potentials": {"cell_angstrom": [10.5, 10.5, 30.0], "elements": "O O Si O O O O Si Si O O Si O O O Si O O Si Si Si O O Si O O O Si O O Si Si O O O O O Si Si O O O Si Si O O Si O O Si O O O O O O O O O Si O Si Si O O O O Si Si O O Si O Hf O Hf O Hf Hf O O Hf Hf O O O O Hf O O O O O O O Hf O Hf O Hf O Hf O O Hf O O Hf O O O Hf O Hf O O O O O Hf O O O Hf O O O O Hf Hf O Hf Hf Hf O O O Hf O O O O O Hf Na La Na O Na O O La O O La Na O Na La La O O O La O O O Na", "tags": "011101000101001110010010000011001100010010101110111010100001101011110111112211121121222211222112111112122111222222221111121112121221121222211222111111111111111111111111", "positions_angstrom": [[2.293, 9.936, 7.199], [7.726, 0.582, 10.128], [0.605, 3.894, 17.408], [2.762, 5.214, 10.886], [10.026, 10.475, 7.404], [10.353, 10.058, 14.75], [7.614, 9.796, 6.095], [3.198, 8.731, 6.605], [0.568, 2.601, 8.672], [5.737, 2.864, 11.705], [9.346, 1.275, 5.307], [2.396, 0.665, 13.24], [1.461, 1.271, 8.68], [9.196, 4.045, 5.439], [7.778, 7.424, 10.014], [6.361, 7.077, 9.506], [5.824, 6.626, 13.906], [6.15, 9.936, 8.251], [1.002, 10.329, 8.099], [7.086, 3.234, 12.518], [3.392, 6.002, 7.481], [3.493, 7.612, 7.758], [7.022, 2.606, 13.968], [0.441, 7.893, 5.804], [5.853, 1.203, 6.289], [0.282, 7.858, 7.446], [1.754, 5.787, 7.547], [6.083, 5.442, 6.746], [5.062, 7.46, 10.26], [5.08, 0.513, 10.557], [0.398, 6.431, 8.256], [9.341, 2.633, 6.228], [8.436, 7.092, 13.192], [3.63, 2.767, 10.275], [2.081, 8.043, 5.532], [0.166, 2.857, 7.13], [4.703, 9.292, 6.123], [2.974, 4.126, 9.707], [6.062, 10.117, 6.635], [10.09, 9.16, 5.223], [0.494, 5.611, 12.407], [6.029, 2.026, 8.75], [1.48, 6.226, 11.299], [9.2, 10.286, 5.999], [0.933, 9.519, 9.551], [1.46, 3.773, 9.267], [6.931, 1.44, 15.097], [9.614, 5.577, 7.661], [10.069, 0.715, 11.201], [4.512, 1.897, 11.309], [9.651, 2.516, 9.464], [6.267, 6.156, 8.19], [9.583, 3.922, 17.946], [4.55, 5.86, 6.28], [1.629, 4.227, 18.681], [10.116, 6.56, 5.293], [7.469, 5.895, 5.973], [5.995, 3.833, 6.75], [8.076, 2.392, 7.208], [6.261, 0.584, 9.43], [2.74, 10.144, 14.468], [9.087, 5.544, 6.084], [8.925, 1.626, 10.594], [3.85, 4.76, 8.451], [10.144, 8.736, 11.812], [1.471, 1.726, 14.03], [1.841, 10.351, 11.922], [0.491, 9.88, 11.117], [6.465, 2.39, 7.232], [8.342, 2.656, 11.677], [0.565, 6.45, 9.857], [7.352, 6.061, 13.739], [8.215, 5.726, 19.641], [9.704, 10.317, 19.253], [4.692, 0.483, 22.767], [8.184, 1.744, 24.346], [2.836, 1.606, 19.965], [1.17, 8.312, 20.673], [6.121, 5.292, 19.514], [6.43, 2.896, 24.775], [4.276, 7.502, 16.133], [6.5, 9.814, 19.092], [9.93, 4.33, 23.244], [6.542, 6.27, 17.646], [4.691, 5.732, 22.762], [9.937, 0.454, 24.72], [1.18, 0.488, 22.763], [4.686, 6.992, 24.343], [7.301, 4.834, 12.596], [10.228, 6.836, 21.087], [9.939, 8.145, 24.773], [8.187, 8.46, 22.96], [4.688, 8.459, 22.955], [6.313, 6.852, 20.898], [7.579, 5.476, 15.248], [4.684, 1.744, 24.346], [10.352, 3.983, 21.056], [4.479, 7.668, 20.794], [1.127, 6.928, 19.048], [5.605, 6.026, 15.942], [1.086, 2.529, 16.646], [1.181, 1.745, 24.345], [10.12, 10.492, 17.268], [1.18, 3.212, 22.954], [1.183, 6.995, 24.34], [2.597, 4.013, 21.158], [1.239, 9.638, 19.164], [1.246, 5.421, 20.509], [6.44, 0.454, 24.718], [4.683, 3.206, 22.951], [2.933, 5.703, 24.705], [9.936, 9.582, 23.247], [8.179, 5.738, 22.763], [2.932, 4.325, 23.241], [8.181, 3.211, 22.956], [1.175, 5.736, 22.76], [6.462, 4.025, 21.105], [3.002, 9.4, 21.091], [4.266, 6.032, 19.395], [1.173, 0.65, 15.871], [10.352, 1.58, 19.98], [2.934, 8.142, 24.771], [6.154, 3.525, 18.525], [8.625, 9.886, 15.962], [7.901, 0.744, 19.307], [6.434, 5.703, 24.719], [9.962, 9.413, 21.14], [6.434, 8.144, 24.777], [3.19, 10.327, 19.128], [6.439, 9.578, 23.249], [8.192, 0.487, 22.765], [1.342, 2.343, 21.007], [8.303, 7.373, 20.862], [6.432, 4.329, 23.246], [4.225, 4.724, 16.399], [9.931, 2.896, 24.773], [2.934, 0.453, 24.714], [8.185, 6.992, 24.347], [2.933, 2.894, 24.771], [6.867, 9.454, 17.081], [8.406, 8.557, 19.196], [1.186, 8.462, 22.949], [9.93, 5.704, 24.715], [2.937, 9.578, 23.246], [0.646, 3.831, 14.162], [2.725, 6.341, 17.515], [3.322, 8.895, 10.388], [2.199, 7.529, 11.856], [4.309, 6.578, 12.205], [5.066, 0.729, 18.839], [2.84, 0.218, 17.106], [8.373, 3.066, 19.852], [4.5, 8.708, 19.018], [9.227, 7.939, 15.851], [4.833, 9.713, 15.767], [7.879, 8.882, 11.817], [0.768, 5.195, 16.389], [9.04, 5.986, 11.182], [8.888, 6.244, 17.359], [4.354, 2.677, 17.559], [6.984, 10.378, 14.502], [3.734, 1.403, 12.619], [5.469, 1.572, 15.814], [0.103, 7.8, 13.839], [6.298, 9.341, 21.056], [2.608, 6.916, 21.143], [8.223, 1.451, 16.027], [4.976, 2.096, 20.977]]}, "structure_after_r2SCAN": {"cell_angstrom": [10.5, 10.5, 30.0], "elements": "O O Si O O O O Si Si O O Si O O O Si O O Si Si Si O O Si O O O Si O O Si Si O O O O O Si Si O O O Si Si O O Si O O Si O O O O O O O O O Si O Si Si O O O O Si Si O O Si O Hf O Hf O Hf Hf O O Hf Hf O O O O Hf O O O O O O O Hf O Hf O Hf O Hf O O Hf O O Hf O O O Hf O Hf O O O O O Hf O O O Hf O O O O Hf Hf O Hf Hf Hf O O O Hf O O O O O Hf Na La Na O Na O O La O O La Na O Na La La O O O La O O O Na", "tags": "011101000101001110010010000011001100010010101110111010100001101011110111112211121121222211222112111112122111222222221111121112121221121222211222111111111111111111111111", "positions_angstrom": [[2.293, 9.936, 7.199], [7.766, 0.554, 10.058], [0.691, 3.708, 17.175], [2.825, 5.18, 10.863], [10.026, 10.475, 7.404], [10.324, 9.938, 14.51], [7.614, 9.796, 6.095], [3.198, 8.731, 6.605], [0.568, 2.601, 8.672], [5.801, 2.821, 11.598], [9.346, 1.275, 5.307], [2.446, 0.569, 13.112], [1.461, 1.271, 8.68], [9.196, 4.045, 5.439], [7.885, 7.396, 9.941], [6.443, 7.076, 9.499], [5.895, 6.497, 13.763], [6.15, 9.936, 8.251], [1.002, 10.329, 8.099], [7.127, 3.154, 12.474], [3.392, 6.002, 7.481], [3.493, 7.612, 7.758], [6.957, 2.559, 13.927], [0.441, 7.893, 5.804], [5.853, 1.203, 6.289], [0.282, 7.858, 7.446], [1.754, 5.787, 7.547], [6.083, 5.442, 6.746], [5.162, 7.483, 10.266], [5.102, 0.473, 10.527], [0.398, 6.431, 8.256], [9.341, 2.633, 6.228], [8.495, 7.008, 13.072], [3.65, 2.721, 10.234], [2.081, 8.043, 5.532], [0.166, 2.857, 7.13], [4.703, 9.292, 6.123], [2.996, 4.087, 9.695], [6.062, 10.117, 6.635], [10.09, 9.16, 5.223], [0.576, 5.532, 12.357], [6.029, 2.026, 8.75], [1.546, 6.189, 11.268], [9.2, 10.286, 5.999], [0.965, 9.454, 9.481], [1.476, 3.764, 9.254], [6.885, 1.298, 14.964], [9.614, 5.577, 7.661], [10.122, 0.624, 11.115], [4.551, 1.866, 11.27], [9.657, 2.513, 9.468], [6.267, 6.156, 8.19], [9.679, 3.723, 17.725], [4.55, 5.86, 6.28], [1.753, 3.964, 18.424], [10.116, 6.56, 5.293], [7.469, 5.895, 5.973], [5.995, 3.833, 6.75], [8.076, 2.392, 7.208], [6.284, 0.58, 9.419], [2.752, 9.969, 14.264], [9.087, 5.544, 6.084], [8.972, 1.557, 10.577], [3.85, 4.76, 8.451], [10.225, 8.636, 11.721], [1.472, 1.59, 13.867], [1.944, 10.317, 11.737], [0.55, 9.797, 11.051], [6.465, 2.39, 7.232], [8.4, 2.506, 11.722], [0.605, 6.418, 9.842], [7.427, 5.962, 13.613], [8.245, 5.384, 19.434], [9.734, 9.99, 19.022], [4.73, 0.119, 22.519], [8.222, 1.381, 24.098], [2.882, 1.27, 19.723], [1.18, 7.968, 20.428], [6.163, 4.964, 19.302], [6.468, 2.532, 24.527], [4.297, 7.26, 15.922], [6.531, 9.465, 18.838], [9.968, 3.966, 22.996], [6.569, 6.024, 17.48], [4.73, 5.368, 22.514], [9.975, 0.09, 24.472], [1.219, 0.124, 22.514], [4.724, 6.628, 24.095], [7.392, 4.745, 12.456], [10.254, 6.493, 20.89], [9.978, 7.781, 24.525], [8.226, 8.097, 22.712], [4.727, 8.095, 22.706], [6.341, 6.508, 20.699], [7.667, 5.336, 15.092], [4.723, 1.381, 24.098], [10.393, 3.616, 20.811], [4.509, 7.324, 20.571], [1.069, 6.587, 18.818], [5.649, 5.796, 15.777], [1.173, 2.333, 16.44], [1.22, 1.381, 24.097], [10.129, 10.316, 17.041], [1.219, 2.848, 22.705], [1.222, 6.632, 24.092], [2.621, 3.652, 20.912], [1.256, 9.271, 18.891], [1.268, 5.073, 20.28], [6.479, 0.09, 24.47], [4.722, 2.842, 22.703], [2.972, 5.339, 24.457], [9.975, 9.218, 22.998], [8.218, 5.374, 22.515], [2.971, 3.962, 22.993], [8.22, 2.847, 22.707], [1.214, 5.372, 22.512], [6.526, 3.658, 20.859], [3.019, 9.06, 20.843], [4.302, 5.684, 19.195], [1.172, 0.464, 15.699], [10.4, 1.234, 19.726], [2.972, 7.779, 24.523], [6.138, 3.21, 18.304], [8.624, 9.735, 15.735], [7.914, 0.39, 19.084], [6.473, 5.339, 24.471], [9.991, 9.081, 20.893], [6.472, 7.78, 24.528], [3.204, 9.981, 18.902], [6.478, 9.214, 23.001], [8.23, 0.123, 22.516], [1.376, 1.975, 20.786], [8.335, 7.02, 20.652], [6.471, 3.966, 22.998], [4.265, 4.492, 16.195], [9.97, 2.532, 24.525], [2.972, 0.089, 24.465], [8.224, 6.628, 24.099], [2.971, 2.53, 24.523], [6.904, 9.15, 16.812], [8.445, 8.199, 18.954], [1.225, 8.098, 22.701], [9.969, 5.34, 24.467], [2.976, 9.214, 22.998], [0.863, 3.77, 14.053], [2.807, 6.116, 17.366], [3.412, 8.896, 10.414], [2.272, 7.488, 11.814], [4.357, 6.551, 12.166], [5.072, 0.343, 18.484], [2.798, -0.068, 16.893], [8.418, 2.745, 19.571], [4.491, 8.346, 18.77], [9.343, 7.8, 15.714], [4.835, 9.504, 15.624], [7.96, 8.841, 11.834], [0.863, 5.0, 16.157], [9.115, 5.921, 11.13], [8.955, 6.064, 17.213], [4.267, 2.432, 17.414], [7.005, 10.278, 14.269], [3.788, 1.375, 12.581], [5.402, 1.356, 15.634], [0.177, 7.683, 13.778], [6.305, 9.0, 20.794], [2.623, 6.574, 20.881], [8.161, 1.277, 15.924], [5.062, 1.732, 20.726]]}, "run_times": ["melt and quench of 2 cells with the learned potential PET-MAD, 64 runs (168 atoms): 3,001 to 10,819 s each on 4 vCPUs (AMD EPYC, Intel Xeon).", "r²SCAN relaxation, 126 runs (168 atoms): 140 to 1,086 s each on 16 vCPUs (AMD EPYC, Intel Xeon).", "HSE06 single point, 4 runs (168 atoms): 629 to 934 s each on 16 vCPUs (AMD EPYC, Intel Xeon)."]}